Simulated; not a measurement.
{"formula": "BiNiTaO6", "space_group": "P4_2nm", "property": "refractive index and optical absorption", "method": {"name": "r²SCAN+U by independent particles, moved to HSE06's gap, without excitons, local fields, phonons or spin–orbit coupling", "program": "dft", "known_error": "We have no test on magnets, and in our tests on 54 other crystals with direct gaps over 1.2 eV, it missed the refractive index measured below the gap by 3% on average."}, "notes": ["In a magnet one shift for all transitions is crude, and those within an ion's own shell, which colour many such crystals, are missing. If p, d or f levels of Bi form a band edge, spin–orbit coupling mixes them, which can brighten a weak or forbidden transition, though not one that parity forbids, and can shrink the spread between polarisations.", "The onsets share the error of HSE06's gap. In our tests on 44 magnetic insulators of 3d metals, HSE06 missed the measured gap, mostly an edge of absorption, by 0.7 eV on average, and was usually too wide.", "The remaining notes are on the crystal's structure and ground state.", "In our tests on oxides of divalent Mn or Ni, the gap in r²SCAN with a U was mostly too narrow, by up to 1.8 eV.", "r²SCAN+U can choose the wrong magnetic order, or give one to a crystal that really has none."], "caution": "Some of these results are doubtful; see the notes after them.", "values": {"refractive_index_at_long_wavelengths": 2.31, "electronic_permittivity": 5.33, "refractive_index_at_589_nm": 2.46, "refractive_index_at_589_nm_by_polarisation": {"across c": 2.4, "along c": 2.57}, "birefringence_at_long_wavelengths": 0.171, "birefringence_at_589_nm": 0.179, "abbe_number": null, "onset_of_direct_absorption_at_1_per_μm_eV": 2.75, "onset_above_band_gap_eV": 0.15, "onset_of_direct_absorption_at_10_per_μm_eV": 3.16, "direct_absorption_at_589_nm_per_μm": 0, "efficiency_of_an_ideal_solar_cell_0.5_μm_thick_by_direct_absorption_percent": 7.7}, "structure": {"cell": {"a": 4.785, "c": 9.419}, "sites": [["Bi", "2a", 0, 0, 0], ["Ni", "2a", 0, 0, 0.3305], ["Ta", "2a", 0, 0, 0.6623], ["O", "4c", 0.1908, 0.1908, 0.5063], ["O", "4c", 0.1938, 0.1938, 0.8244], ["O", "4c", 0.2036, 0.2036, 0.1674]], "relaxed_in": "r²SCAN+U (U = 2.4 eV on Ni)", "starting_structure": "a calculated one from the Alexandria database"}, "ground_state": {"method": "r²SCAN+U", "program": "dft", "energy_above_hull_meV_per_atom": 60, "magnetic_order": "antiferromagnetic"}, "notes_on_the_results": {"notes": ["Every transition is moved up by 0.91 eV, which makes the least direct gap 2.67 eV, as in HSE06. The band gap in HSE06 is 2.60 eV, and without phonons nothing is absorbed between the two.", "The transition across r²SCAN+U's least direct gap is forbidden or nearly so: its Kane energy 2|p|²/m is under 0.01 eV. The first transition at that point whose mean Kane energy is 1 eV or more lies 0.92 eV higher.", "Some polarisation reaches 1 per μm at 2.72 eV, and at 2.83 eV all of them do, a spread of 0.11 eV. By axis, it is first reached at 2.73 eV across c and 2.80 eV along c.", "Up to 10 eV, the mean ε₂, smoothed, has peaks of 4.0 at 4.6 eV, 7.1 at 6.6 eV and 3.6 at 9.2 eV.", "The mean index rises by 0.1662 from 656 to 486 nm, for an Abbe number of 8.8, which doesn't count, since the crystal absorbs at or near those wavelengths.", "Sunlight (AM1.5G) offers 5.0 mA/cm² above the band gap of 2.60 eV, of which a film 500 nm thick on a mirror, with no reflection at its front, absorbs 3.7 by direct transitions. With only the radiative loss of a perfect absorber with that gap, a film's efficiency would be 7.7%.", "The order of its spins splits polarisations that the given structure makes alike, so the spread of the onsets is unsure, and the birefringence may owe something to that order."]}, "run_times": {"this_property": ["HSE06 single point with band energies (36 atoms, 45 k-points, bands at 9 k-points, spin-polarised): 3.6 min on 32 vCPUs (AMD EPYC).", "r²SCAN+U single point with independent-particle optics, 2 runs (36 atoms, 96 k-points, spin-polarised): 4.1 min (1 k-point for the optics, 89 empty bands) and 53 min (138 empty bands) on 16 vCPUs (AMD EPYC).", "Together these used 17 vCPU-hours."]}}